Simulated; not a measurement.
{"formula": "Sb2O5", "space_group": "C2/c", "property": "relaxed structure and ground state", "method": {"name": "AM05", "program": "VASP 6.6.1", "in_general": "The crystal is relaxed with density functional theory in VASP, a plane-wave PAW code, using AM05, a GGA functional, with spin. DFT starts from a learned potential's guess (PET-MAD or PET-OMat) where that lies near the starting structure, and from the starting structure too where the guess goes far. A few collinear magnetic orders are tried wherever a moment survives, and the relaxation keeps the starting symmetry unless such an order lowers it. All this is at 0 K, for perfectly ordered crystals, without zero-point energy, spin–orbit coupling, a Hubbard U or long-range dispersion forces. VASP gives the energies, forces and stresses, and our own optimiser moves the atoms and the cell, with the stress corrected for the finite cutoff.", "caveats": ["This is the usual monoclinic Sb₂O₅. An early report has it as cubic."]}, "structure": {"cell": {"a": 12.746, "b": 4.845, "c": 5.472, "beta": 103.59}, "sites": [["Sb", "8f", 0.1382, 0.2388, 0.2821], ["O", "4e", 0, 0.4192, 0.25], ["O", "8f", 0.102, 0.0876, 0.9502], ["O", "8f", 0.2024, 0.4201, 0.6237]], "relaxed_in": "AM05", "starting_structure": "a measured one from the Crystallography Open Database", "before_relaxation": {"space_group": "C2/c", "cell": {"a": 12.646, "b": 4.782, "c": 5.425, "beta": 103.91}, "sites": [["Sb", "8f", 0.1378, 0.2409, 0.2798], ["O", "4e", 0, 0.4194, 0.25], ["O", "8f", 0.1029, 0.0853, 0.949], ["O", "8f", 0.2029, 0.4201, 0.6248]]}}, "values": {"volume_Å3_per_atom": 11.73, "density_g_per_cm3": 6.54, "band_gap_eV": 0.7, "least_direct_gap_eV": 0.77, "magnetic_order": "none"}, "measured": ["Measured at an unlisted temperature: a = 12.646 Å, b = 4.782 Å, c = 5.425 Å and β = 103.91° (Jansen, Acta Crystallographica B, 1979; COD 9011205). The relaxed volume is 3.1% larger. In the measured cell, the relaxed fractional coordinates put every atom within 0.02 Å of its measured place."], "notes_on_the_results": {"notes": ["Relaxed Sb₂O₅: space group C2/c, 14 atoms in the primitive cell, 11.73 Å³ per atom, 6.54 g/cm³", "Neighbours: Sb has 6 O at 1.91 to 2.12 Å [SbO₆ octahedron, uneven bonds, angles 77 to 96°]. O1 has 2 Sb at 1.94 Å (126° apart). O2 has 2 Sb at 1.91 and 1.94 Å (137° apart). O3 has 3 Sb (1 at 2.05 and 2 at 2.12 Å). The shortest Sb–Sb distance is 3.26 Å.", "Elemental O couldn't be calculated in AM05, so there is no formation energy.", "Magnetism: no moments survive from a start with parallel spins.", "Band gap (AM05): 0.70 eV, indirect, from a point near k = (0.25, 0, −0.16) to Γ. At their nearest, the two edges' k-points lie 0.20 Å⁻¹ apart. The least direct gap is 0.77 eV, at Γ. Here k is in the reciprocal axes of the conventional cell."]}, "run_times": {"this_calculation": ["VASP, AM05 single point, 2 runs (14 atoms): 57 s (36 k-points, spin-polarised, light settings) and 62 s (120 k-points) on 16 vCPUs.", "The learned potential PET-OMat, finite-difference Hessian to precondition DFT's relaxation (14 atoms): 13 s on 4 vCPUs (AMD EPYC).", "VASP, AM05 relaxation (14 atoms, 60 k-points, 3 steps): 1.8 min on 16 vCPUs (Intel Xeon).", "VASP, AM05 single point with band energies (14 atoms, 120 k-points, bands at 241 k-points): 4.4 min on 16 vCPUs (Intel Xeon).", "Together these used 2.2 vCPU-hours."]}}